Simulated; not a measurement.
{"formula": "ZrV2", "space_group": "I4_122", "property": "sound speeds, the Debye temperature, and rough estimates of the thermal conductivity", "method": {"name": "Christoffel's equation for sound, starting from the crystal as relaxed in r²SCAN", "program": "VASP 6.6.1", "run_in": "r²SCAN", "by_quantity": ["Debye temperature, longitudinal speed of sound, transverse speed of sound: r²SCAN, from the elastic constants"], "in_general": "The elastic constants, from strained cells in the ground state's own method, give the speeds and the Debye temperature. Cahill's model gives the conductivity of a glass, and Slack's formula a rough one for the crystal, with no scattering calculated and the anharmonicity guessed from Poisson's ratio. In our test on 51 measured crystals, with r²SCAN's elastic constants, Slack's was typically off by a factor of 2.6, either way. The ground state's own program gives the stresses. Our own scripts fit the elastic constants to them, and apply the published formulas."}, "values": {"longitudinal_sound_speed_of_a_polycrystal_in_km/s": 5.08, "shear_sound_speed_of_a_polycrystal_in_km/s": 2.41, "Debye_mean_of_the_sound_speeds_in_km/s": 2.69, "highest_sound_speed_in_any_direction_in_km/s": 5.48, "lowest_sound_speed_in_any_direction_in_km/s": 1.94, "acoustic_impedance_of_a_polycrystal_in_MRayl": 31.4, "Debye_temperature_from_the_elastic_constants_in_K": 310, "least_lattice_thermal_conductivity_at_300_K_by_Cahill's_model_in_W/(m_K)": 0.75, "lattice_thermal_conductivity_at_300_K_by_Slack's_formula_in_W/(m_K)": null}, "structure": {"cell": {"a": 5.534, "c": 6.781}, "sites": [["Zr", "4a", 0, 0, 0], ["V", "8f", 0.5039, 0.25, 0.125]], "relaxed_in": "r²SCAN", "starting_structure": "a measured one from the Crystallography Open Database"}, "notes_on_the_results": {"notes": ["Sound, from the elastic constants by VASP's r²SCAN: in a polycrystal 5.08 km/s lengthwise and 2.41 in shear, from a bulk modulus of 111 GPa, a shear modulus of 35.9 GPa and a density of 6.18 g/cm³. Its acoustic impedance is 31.4 MRayl.", "The three waves' speeds in km/s are 5.15, 3.07 and 1.94 along a; 5.48, 1.94 and 1.94 along c. Over all directions they range from 1.94 to 5.48.", "Debye temperature: 310 K, from a mean speed of 2.69 km/s, which is over the single crystal's directions and weights the slowest waves most.", "Cahill's model gives 0.75 W/(m K) at 300 K for the conductivity that its lattice would have as a glass, which is roughly the least that it could have.", "In r²SCAN it is a metal, whose electrons carry and scatter heat, so Slack's estimate is left out."]}, "run_times": {"this_calculation": ["The learned potential PET-OMat, finite-difference Hessian to precondition DFT's relaxation, 5 runs (12 atoms): 7 to 10 s each on 4 vCPUs (Intel Xeon), summing to 44 s.", "VASP, r²SCAN relaxation in a fixed cell for the elastic constants, 5 runs (12 atoms, 1,089 k-points, spin-polarised): from 75 min (3 steps) to 2.9 h (5 steps) on 32 vCPUs, summing to 9.0 h.", "Together these used 287 vCPU-hours."]}}